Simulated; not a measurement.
{"formula": "Ca2Cu4Si3P", "space_group": "P4mm", "property": "plasma frequency and Fermi velocity", "method": {"name": "r²SCAN", "program": "The DFT code and BoltzTraP2 26.3.1", "known_error": "In our tests on 28 metals, its plasma frequencies missed the measured ones by 13% in the median and were mostly too high, most of all in the magnets Fe and FeSn, at 1.7 and 2.6 times the measured."}, "notes": ["BoltzTraP2 interpolated the bands from 315 irreducible k-points. The sums over the Fermi surface are at 300 K, without spin–orbit coupling. The plasma frequency is Drude's, unscreened. All electrons are taken to have one mean free path λ, which isn't calculated. Correlations that make electrons heavier are left out."], "structure": {"cell": {"a": 3.997, "c": 9.91}, "sites": [["Ca", "1a", 0, 0, 0], ["Ca", "1b", 0.5, 0.5, 0.4972], ["Cu", "2c", 0.5, 0, 0.2457], ["Cu", "2c", 0.5, 0, 0.7492], ["Si", "1a", 0, 0, 0.3782], ["Si", "1a", 0, 0, 0.6166], ["Si", "1b", 0.5, 0.5, 0.8776], ["P", "1b", 0.5, 0.5, 0.1102]], "relaxed_in": "r²SCAN", "starting_structure": "a calculated one, made by putting other elements into a structure from the Materials Project or the Crystallography Open Database and relaxing it with the learned potential PET-OMat"}, "values": {"plasma_frequency_eV": 4.82, "rms_fermi_velocity_1e5_m_per_s": 7.35, "resistivity_times_mean_free_path_1e-16_ohm_m2": 16.3, "lowest_plasma_frequency_eV": 4.06, "highest_plasma_frequency_eV": 5.16, "resistivity_times_mean_free_path_along_best_axis_1e-16_ohm_m2": 14.8, "resistivity_times_mean_free_path_along_worst_axis_1e-16_ohm_m2": 20.2}, "ground_state": {"method": "r²SCAN", "program": "dft", "energy_above_hull_meV_per_atom": 15, "magnetic_order": "none"}, "notes_on_the_results": {"notes": ["The plasma frequency is 5.16 eV in the ab plane and 4.06 along c, with a root mean square of 4.82. On their own k-mesh, these sums have 0.26 states per eV and atom at the Fermi level.", "The resistivity times λ is 14.8 × 10⁻¹⁶ Ω m² in the ab plane and 20.2 along c, with a harmonic mean of 16.3."]}, "run_times": {"this_property": ["r²SCAN single point with band energies (10 atoms, 294 k-points, bands at 56 k-points): 28 s on 4 vCPUs (AMD EPYC).", "r²SCAN single point with band energies, 4 runs (10 atoms, 294 k-points): from 9 s (bands at 315 k-points) to 24 s (bands at 320 k-points) on 16 vCPUs (AMD EPYC), summing to 68 s.", "BoltzTraP2, band interpolation and Boltzmann transport, 3 runs (10 atoms, 5 bands): from 7 s (56 irreducible k-points) to 11 s (140 irreducible k-points) on 4 vCPUs (AMD EPYC), summing to 26 s.", "Together these used 22 vCPU-minutes."]}}